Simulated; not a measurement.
{"formula": "Zr4ZnO2", "space_group": "Cmcm", "property": "plasma frequency and Fermi velocity", "method": {"name": "r²SCAN", "program": "The DFT code and BoltzTraP2 26.3.1", "known_error": "In our tests on 28 metals, its plasma frequencies missed the measured ones by 13% in the median and were mostly too high, most of all in the magnets Fe and FeSn, at 1.7 and 2.6 times the measured."}, "notes": ["BoltzTraP2 interpolated the bands from 430 irreducible k-points. The sums over the Fermi surface are at 300 K, without spin–orbit coupling. The plasma frequency is Drude's, unscreened. All electrons are taken to have one mean free path λ, which isn't calculated. Correlations that make electrons heavier are left out."], "structure": {"cell": {"a": 3.479, "b": 11.048, "c": 11.258}, "sites": [["Zr", "4a", 0, 0, 0], ["Zr", "4c", 0, 0.4286, 0.25], ["Zr", "8f", 0, 0.2581, 0.6059], ["Zn", "4c", 0, 0.1146, 0.25], ["O", "8f", 0, 0.3752, 0.062]], "relaxed_in": "r²SCAN", "starting_structure": "a calculated one from the Alexandria database"}, "values": {"plasma_frequency_eV": 2.9, "rms_fermi_velocity_1e5_m_per_s": 3.55, "resistivity_times_mean_free_path_1e-16_ohm_m2": 22.6, "lowest_plasma_frequency_eV": 2.43, "highest_plasma_frequency_eV": 3.56, "resistivity_times_mean_free_path_along_best_axis_1e-16_ohm_m2": 16.0, "resistivity_times_mean_free_path_along_worst_axis_1e-16_ohm_m2": 31.0}, "ground_state": {"method": "r²SCAN", "program": "dft", "energy_above_hull_meV_per_atom": 83, "magnetic_order": "none"}, "notes_on_the_results": {"notes": ["The plasma frequency is 3.56 eV along a, 2.58 along c and 2.43 along b, with a root mean square of 2.90. On their own k-mesh, these sums have 0.39 states per eV and atom at the Fermi level.", "The resistivity times λ is 16.0 × 10⁻¹⁶ Ω m² along a, 26.5 along c and 31.0 along b, with a harmonic mean of 22.6."]}, "run_times": {"this_property": ["r²SCAN single point with band energies, 5 runs (14 atoms, 216 k-points): from 12 s (bands at 68 k-points) to 29 s (bands at 430 k-points) on 16 vCPUs (AMD EPYC), summing to 1.7 min.", "BoltzTraP2, band interpolation and Boltzmann transport, 3 runs (14 atoms, 8 bands): from 3 s (68 irreducible k-points) to 4 s (430 irreducible k-points) on 4 vCPUs (Intel Xeon), summing to 10 s.", "Together these used 28 vCPU-minutes."]}}